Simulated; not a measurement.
{"formula": "Y2MgRu2", "space_group": "P4/mbm", "property": "orbital make-up of the electronic states", "method": {"name": "r²SCAN, with Löwdin's projections of the states", "program": "our DFT code", "known_error": "In our tests on 61 crystals, our DFT code and VASP agreed within 0.05 eV on a centre and 1 point on a share nine times in ten, but another choice of orbitals often changes a share by 10 to 60% of itself, and typically moves a centre by 0.1 eV, or by 0.3 for an early metal's d and 0.7 for a metal's p."}, "notes": ["Our DFT code projects the states on free atoms' orbitals, made orthogonal by Löwdin's method, and our own script averages over energy, so counts and shares are approximate.", "A shell's centre is the mean energy of the middle 80% of its filled states, over all its element's atoms, and its marks are the means around their 10% and 90% points. Its count includes its share of the bonds, so a formally empty shell has one too.", "Energies are from the Fermi level, and states are counted down to −12 eV, or −17 for Y 4d. A shell may have gaps between its marks, so its centre is a mean and needn't be a level. Weight in a distant band can pull a mark far out, and the centre too.", "Densities of states are of both spins, and are converged to about 5%, except beside narrow peaks and in dips. Those at the Fermi level are averaged over about 0.1 eV, so beside a steep edge they take in its tail.", "The rest of the states lies in shells that aren't named, such as most elements' outer s, or in no orbital, as between the atoms. Most metals' empty p shells aren't projected on, so their neighbours' counts and shares take in part of that weight.", "The d shell of Y is wide enough to take in part of the neighbours' states, so its weight in the filled states and at the Fermi level can be too high."], "caution": "The crystal's structure or ground state is in some doubt; see the notes after the results.", "values": {"filled_shells": {"Y 4d": {"electrons_per_atom": 2.0, "centre_eV": -2.01, "lower_mark_eV": -3.3, "upper_mark_eV": -0.6}, "Ru 4d": {"electrons_per_atom": 7.6, "centre_eV": -1.81, "lower_mark_eV": -3.1, "upper_mark_eV": -0.5}}, "states_at_the_fermi_level_per_eV_per_atom": 0.71, "mean_states_per_eV_per_atom_in_ranges_from_the_fermi_level": {"−1.5 to 0 eV": 1.06, "−0.3 to 0 eV": 0.72, "0 to 0.3 eV": 0.51, "0 to 1.5 eV": 0.67}, "shares_at_the_fermi_level_percent": {"Ru 4d": 67, "Y 4d": 17, "the rest": 15}, "states_at_the_fermi_level_per_eV_per_atom_of_its_element": {"Y 4d": 0.3, "Ru 4d": 1.2}}, "structure": {"cell": {"a": 7.103, "c": 4.18}, "sites": [["Y", "4g", 0.1751, 0.6751, 0], ["Mg", "2b", 0, 0, 0.5], ["Ru", "4h", 0.3747, 0.8747, 0.5]], "relaxed_in": "r²SCAN", "starting_structure": "a calculated one from the Alexandria database"}, "ground_state": {"method": "r²SCAN", "program": "our DFT code", "energy_above_hull_meV_per_atom": 68, "magnetic_order": "ferromagnetic", "kind_of_order_is_decided_in_this_method": false}, "notes_on_the_results": {"notes": ["Within 1.5 eV of the Fermi level the density of states, per eV and atom and averaged over about 0.1 eV, is highest (1.69) at −0.55 eV. It stays above half of that from −0.78 to −0.28 eV. Within 1.5 eV of the Fermi level it is lowest (0.38) at +0.30 eV.", "The remaining notes are on the crystal's structure and ground state.", "Another structure of this formula, one from Alexandria in space group Immm, lies 47 meV per atom below the crystal.", "The magnetic order is undecided, since the lowest states are too close to rank with confidence. DFT often gives a metal weak moments that the real one lacks, so this one's may not be real."]}, "run_times": {"this_property": ["Our DFT code, r²SCAN single point with density of states (10 atoms, 225 k-points, 1,600-point k-mesh for the density of states, spin-polarised): 69 s on 16 vCPUs (Intel Xeon)."]}}